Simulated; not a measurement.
{"formula": "K4HfS4", "space_group": "P-1", "property": "refractive index and optical absorption", "method": {"name": "r²SCAN+rVV10 by independent particles, moved to HSE06's gap, without excitons, local fields, phonons or spin–orbit coupling", "program": "dft", "known_error": "In our tests on 54 crystals with direct gaps over 1.2 eV, it missed the refractive index measured below the gap by 3% on average, while Abbe numbers were about a quarter too high, and absorption near the edge was often only half the measured."}, "notes": ["The remaining notes are on the crystal's structure and ground state.", "The gap in r²SCAN+rVV10 is typically 20 to 30% too narrow, by our tests."], "structure": {"cell": {"a": 7.538, "b": 7.901, "c": 10.595, "alpha": 74.2, "beta": 82.62, "gamma": 68.95}, "sites": [["K", "2i", 0.2114, 0.0074, 0.0612], ["K", "2i", 0.2153, 0.7201, 0.443], ["K", "2i", 0.2797, 0.5391, 0.8612], ["K", "2i", 0.2708, 0.0488, 0.652], ["Hf", "2i", 0.2397, 0.3457, 0.2548], ["S", "2i", 0.0453, 0.1531, 0.3196], ["S", "2i", 0.0458, 0.6664, 0.1707], ["S", "2i", 0.4226, 0.3153, 0.4306], ["S", "2i", 0.4715, 0.2209, 0.0987]], "relaxed_in": "r²SCAN+rVV10", "starting_structure": "a guess, made by putting other elements into another crystal's structure, and relaxing or resizing it with learned potentials"}, "values": {"refractive_index_at_long_wavelengths": 1.86, "electronic_permittivity": 3.48, "refractive_index_at_589_nm": 1.93, "refractive_index_at_589_nm_by_polarisation": {"at 42° from c": 1.91, "at 24° from b": 1.93, "at 23° from a": 1.95}, "birefringence_at_long_wavelengths": 0.03, "birefringence_at_589_nm": 0.035, "abbe_number": 19, "onset_of_direct_absorption_at_1_per_μm_eV": 4.47, "onset_above_band_gap_eV": 0.35, "onset_of_direct_absorption_at_10_per_μm_eV": 4.61, "direct_absorption_at_589_nm_per_μm": 0, "efficiency_of_an_ideal_solar_cell_0.5_μm_thick_by_direct_absorption_percent": 0.0}, "ground_state": {"method": "r²SCAN+rVV10", "program": "dft", "energy_above_hull_meV_per_atom": 0, "magnetic_order": "none"}, "notes_on_the_results": {"notes": ["Every transition is moved up by 0.62 eV, which makes the least direct gap 4.17 eV, as in HSE06. The band gap in HSE06 is 4.12 eV, and without phonons nothing is absorbed between the two.", "The transition across r²SCAN+rVV10's least direct gap, at Γ, is weak: its Kane energy 2|p|²/m is 0.02 eV, as a mean over polarisations. That is summed over the 2 transitions within about 0.03 eV of the lowest. The first transition at that point whose mean Kane energy is 1 eV or more lies 0.76 eV higher.", "The polarisations' onsets lie close together: their spread, from where one reaches 1 per μm to where all do, is 0.07 eV.", "Up to 11 eV, the mean ε₂, smoothed by 0.1 eV, has peaks of 5.4 at 5.4 eV and 4.1 at 7.6 eV.", "The onsets share the error of HSE06's gap. In our tests on crystals other than halides to which it gave 4 to 6 eV, HSE06 missed 14 measured band gaps by 0.4 eV on average, nearly always too narrow, and 28 edges of absorption by as much, either way."]}, "run_times": {"this_property": ["HSE06 single point with band energies (18 atoms, 12 k-points, bands at 7 k-points): 40 s on 16 vCPUs (Intel Xeon).", "r²SCAN+rVV10 single point with independent-particle optics (18 atoms, 32 k-points, 195 bands, k·p interpolation between the k-points): 57 s on 16 vCPUs (Intel Xeon).", "r²SCAN+rVV10 single point with independent-particle optics (18 atoms, 32 k-points, 1 k-point for the optics, 57 empty bands): 37 s on 16 vCPUs (Intel Xeon).", "Together these used 36 vCPU-minutes."]}}